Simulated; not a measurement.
{"formula": "KBO2", "space_group": "R-3c", "property": "relaxed structure and ground state", "method": {"name": "rev-vdW-DF2", "program": "VASP 6.6.1", "in_general": "The crystal is relaxed with density functional theory in VASP, a plane-wave PAW code, using rev-vdW-DF2, a nonlocal van der Waals functional, with spin. DFT starts from a learned potential's guess (PET-MAD or PET-OMat) where that lies near the starting structure, and from the starting structure too where the guess goes far. A few collinear magnetic orders are tried wherever a moment survives, and the relaxation keeps the starting symmetry unless such an order lowers it. All this is at 0 K, for perfectly ordered crystals, without zero-point energy, spin–orbit coupling or a Hubbard U. VASP gives the energies, forces and stresses, and our own optimiser moves the atoms and the cell, with the stress corrected for the finite cutoff."}, "structure": {"cell": {"a": 12.795, "c": 7.168}, "sites": [["K", "18e", 0.4396, 0, 0.25], ["B", "18e", 0.1135, 0, 0.25], ["O", "18e", 0.2167, 0, 0.25], ["O", "18e", 0.8912, 0, 0.25]], "relaxed_in": "rev-vdW-DF2", "starting_structure": "a measured one from the Crystallography Open Database", "before_relaxation": {"space_group": "R-3c", "cell": {"a": 12.76, "c": 7.34}, "sites": [["K", "18e", 0.4387, 0, 0.25], ["B", "18e", 0.1111, 0, 0.25], ["O", "18e", 0.2157, 0, 0.25], ["O", "18e", 0.8916, 0, 0.25]]}}, "values": {"volume_Å3_per_atom": 14.11, "density_g_per_cm3": 2.41, "formation_energy_eV_per_atom": -2.417, "band_gap_eV": 4.2, "least_direct_gap_eV": 4.2, "magnetic_order": "none"}, "measured": ["Measured at an unlisted temperature: a = 12.760 Å and c = 7.340 Å (Schneider and Carpenter, Acta Crystallographica B 26, 1189, 1970; COD 2106433). The relaxed volume is 1.8% smaller. In the measured cell, the relaxed fractional coordinates put every atom within 0.04 Å of its measured place."], "notes_on_the_results": {"notes": ["Relaxed KBO₂: space group R-3c, 24 atoms in the primitive cell, 14.11 Å³ per atom, 2.41 g/cm³", "Neighbours: K has 7 O at 2.76 to 2.85 Å. B has 3 O (1 at 1.32 and 2 at 1.42 Å). O1 has 1 B at 1.32 Å and 5 K (2 at 2.78, 2 at 2.79 and 1 at 2.85 Å). O2 has 2 B at 1.42 Å (124° apart) and 2 K at 2.76 Å. The shortest K–B distance is 3.10 Å and K–K 3.36 Å.", "Formation energy: −2.417 eV per atom, from bcc K (space group Im-3m), α-rhombohedral B (space group R-3m) and O₂ molecules.", "Magnetism: no moments survive from a start with parallel spins.", "Band gap (rev-vdW-DF2): 4.20 eV, direct, at Γ."]}, "run_times": {"this_calculation": ["VASP, rev-vdW-DF2 single point, 2 runs (24 atoms): 2.1 min (80 k-points) and 11 min (3×3×3 k-mesh, spin-polarised, light settings) on 32 vCPUs (AMD EPYC).", "The learned potential PET-OMat, finite-difference Hessian to precondition DFT's relaxation (24 atoms): 8 s on 4 vCPUs (Intel Xeon).", "VASP, rev-vdW-DF2 relaxation (24 atoms, 3×3×3 k-mesh, 3 steps): 1.8 min on 32 vCPUs (AMD EPYC).", "VASP, rev-vdW-DF2 single point with band energies (24 atoms, 28 k-points, bands at 47 k-points): 6.0 min on 32 vCPUs (AMD EPYC).", "Together these used 11 vCPU-hours."]}}